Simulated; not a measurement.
{"formula": "ZnS", "space_group": "P3m1", "property": "elastic stiffness", "method": {"name": "r²SCAN, from the stresses under strains of about 1% with the atoms relaxed, at 0 K", "program": "dft", "known_error": "In our tests of r²SCAN on semiconductors and insulators without moments, the bulk modulus was typically 6% from the measured one (167 crystals), and the shear modulus 4%, mostly too high (57)."}, "notes": ["The constants are the independent ones, in Voigt's notation, with x along a and y in the plane of a and b.", "The first three moduli are a polycrystal's, as Hill's means of Reuss's and Voigt's bounds, and they give the sound speeds and the Debye temperature. The hydrostatic bulk modulus is a single crystal's, in the limit of zero pressure. The minimum conductivity is Cahill's estimate of what vibrations alone would carry in the same solid fully disordered, at high temperature, and isn't the crystal's.", "An elastically stable crystal can still have unstable vibrations.", "The remaining notes are on the crystal's structure and ground state.", "The gap in r²SCAN is typically 20 to 30% too narrow, by our tests."], "values": {"bulk_modulus_GPa": 78.4, "shear_modulus_GPa": 35.6, "young_modulus_GPa": 92.8, "poisson_ratio": 0.3, "elastically_stable": true, "elastic_constants_GPa": {"C11": 130, "C12": 59.2, "C13": 45.1, "C33": 147, "C44": 30.6, "C14": -4.4}, "density_g_per_cm3": 4.13, "hydrostatic_bulk_modulus_GPa": 78.4, "bulk_modulus_bounds_GPa": [78.4, 78.4], "shear_modulus_bounds_GPa": [34.7, 36.5], "universal_anisotropy_index": 0.26, "bulk_over_shear_modulus": 2.2, "young_moduli_along_x_y_z_GPa": [97.1, 97.1, 126], "linear_compressibilities_along_x_y_z_per_TPa": [4.3, 4.3, 4.15], "longitudinal_sound_speed_km_per_s": 5.52, "transverse_sound_speed_km_per_s": 2.94, "mean_sound_speed_km_per_s": 3.28, "debye_temperature_K": 362, "minimum_lattice_thermal_conductivity_W_per_m_K": 0.87}, "measured": ["Measured on ZnS (phase not stated): Debye temperature 309 K (from elastic constants).", "Measured on ZnS (phase not stated): Debye temperature 315 K.", "Measured on ZnS (phase not stated): Debye temperature 325 K (high-temperature limit).", "Measured on ZnS (F-43m): Poisson's ratio 0.32 (295 K, Voigt-Reuss-Hill average of measured elastic constants).", "Measured on ZnS (sphalerite, F-43m): Poisson's ratio 0.29 (CVD material).", "Measured on ZnS (phase not stated): Poisson's ratio 0.29.", "Measured on ZnS (phase not stated): Young's modulus 75 GPa (single crystal).", "Measured on ZnS (phase not stated): Young's modulus 74.5 GPa.", "Measured on ZnS (β, F-43m): bulk modulus 76.6 GPa.", "Measured on ZnS (sphalerite, F-43m): bulk modulus 77.1 GPa (298 K, adiabatic).", "Measured on ZnS (zincblende, F-43m): bulk modulus 76 GPa.", "Measured on ZnS (hexagonal, P63mc): density 4.09 g/cm³.", "Measured on ZnS (phase not stated): density 4.08 g/cm³ (CVD).", "Measured on ZnS (wurtzite, P63mc): density 4.087 g/cm³ (298 K, artificial, 0.15% Fe total impurity).", "Measured on ZnS (sphalerite, F-43m): longitudinal speed of sound 5.38 km/s.", "Measured on ZnS (β, F-43m): longitudinal speed of sound 5.51 km/s.", "Measured on ZnS (sphalerite, F-43m): longitudinal speed of sound 5.38 km/s (isotropic polycrystal average).", "Measured on ZnS (phase not stated): shear modulus 33 GPa (ceramic, 293 K, polycrystal average computed from measured single-crystal data).", "Measured on ZnS (β, F-43m): shear modulus 31.8 GPa (polycrystal).", "Measured on ZnS (sphalerite, F-43m): shear modulus 31.5 GPa (298 K).", "Measured on ZnS (F-43m): transverse speed of sound 2.78 km/s (from the shear modulus and density).", "Measured on ZnS (sphalerite, F-43m): transverse speed of sound 2.56 km/s (mean value for mineral)."], "structure": {"cell": {"a": 3.81, "c": 56.066}, "sites": [["Zn", "1a", 0, 0, 0], ["Zn", "1a", 0, 0, 0.1112], ["Zn", "1a", 0, 0, 0.2223], ["Zn", "1a", 0, 0, 0.3335], ["Zn", "1a", 0, 0, 0.4446], ["Zn", "1a", 0, 0, 0.5558], ["Zn", "1a", 0, 0, 0.667], ["Zn", "1a", 0, 0, 0.8335], ["Zn", "1b", "1/3", "2/3", 0.0556], ["Zn", "1b", "1/3", "2/3", 0.2779], ["Zn", "1b", "1/3", "2/3", 0.5002], ["Zn", "1b", "1/3", "2/3", 0.7225], ["Zn", "1b", "1/3", "2/3", 0.889], ["Zn", "1c", "2/3", "1/3", 0.1667], ["Zn", "1c", "2/3", "1/3", 0.389], ["Zn", "1c", "2/3", "1/3", 0.6114], ["Zn", "1c", "2/3", "1/3", 0.778], ["Zn", "1c", "2/3", "1/3", 0.9445], ["S", "1a", 0, 0, 0.0416], ["S", "1a", 0, 0, 0.1528], ["S", "1a", 0, 0, 0.2639], ["S", "1a", 0, 0, 0.3751], ["S", "1a", 0, 0, 0.4862], ["S", "1a", 0, 0, 0.5974], ["S", "1a", 0, 0, 0.7086], ["S", "1a", 0, 0, 0.8751], ["S", "1b", "1/3", "2/3", 0.0973], ["S", "1b", "1/3", "2/3", 0.3196], ["S", "1b", "1/3", "2/3", 0.5419], ["S", "1b", "1/3", "2/3", 0.7641], ["S", "1b", "1/3", "2/3", 0.9306], ["S", "1c", "2/3", "1/3", 0.2084], ["S", "1c", "2/3", "1/3", 0.4307], ["S", "1c", "2/3", "1/3", 0.6531], ["S", "1c", "2/3", "1/3", 0.8196], ["S", "1c", "2/3", "1/3", 0.9861]], "relaxed_in": "r²SCAN", "starting_structure": "a calculated one from the Materials Project"}, "ground_state": {"method": "r²SCAN", "program": "dft", "energy_above_hull_meV_per_atom": 0, "magnetic_order": "none"}, "run_times": {"this_property": ["r²SCAN relaxation in a fixed cell for the elastic constants, 5 runs (36 atoms, 64 k-points): from 20 s (1 step) to 64 s (4 steps) on 16 vCPUs (AMD EPYC), summing to 4.2 min."]}}